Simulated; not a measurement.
{"formula": "Li8CdTl3", "space_group": "Cm", "property": "optical response and colour of a metal", "method": {"name": "r²SCAN", "program": "dft", "known_error": "In our tests on 21 metals, its reflectance near 633 nm missed the measured one by 4 percentage points in the median, but by 19 to 28 in copper, TiN and AuAl₂, and in an earlier test by 38 in VN."}, "notes": ["The spectrum is that of independent particles, without local fields or spin–orbit coupling. The free electrons' damping isn't calculated, but taken as 0.1 eV. The transitions between bands are smeared by 0.1 eV, and their lifetimes, which would smooth peaks and dips, are left out.", "A reflectance is a flat surface's at normal incidence, and the colour is that of its mirror reflection in daylight. They and ε are means over polarisations. The film is free-standing and has that mean ε, and the sunlight is AM1.5G. The sphere is far smaller than the wavelength, and a value for a range is a mean over photon energy. The dip is the lowest clear local minimum from 390 to 750 nm, and its place is only rough.", "The lowest plasmon is taken as the first energy at which ε₁ rises through zero with an ε₂ under 2, or under 5 if that zero is sharp. The strongest peak of energy loss can lie far higher. Over 8 eV ε₁ often grazes zero, so the plasmon can be many eV wide, and another zero could have counted. Its energy hasn't been tested against measurement."], "structure": {"cell": {"a": 9.399, "b": 9.499, "c": 5.554, "beta": 114.87}, "sites": [["Li", "2a", -0.0039, 0, 0.004], ["Li", "2a", 0.1694, 0, 0.6858], ["Li", "2a", 0.5, 0, 1], ["Li", "2a", 0.6688, 0, 0.6901], ["Li", "4b", 0.0815, 0.2514, 0.3439], ["Li", "4b", 0.4111, 0.2488, 0.6609], ["Cd", "2a", 0.3363, 0, 0.3526], ["Tl", "2a", 0.8383, 0, 0.3657], ["Tl", "4b", 0.2424, 0.2466, 0.9882]], "relaxed_in": "r²SCAN", "starting_structure": "a calculated one from the Alexandria database"}, "values": {"unscreened_plasma_energy_of_free_electrons_eV": 5.18, "least_unscreened_plasma_energy_over_polarisations_eV": 4.46, "polarisation_of_plasmon_and_onset": "in the direction in which the crystal conducts best", "lowest_plasmon_eV": 10.19, "interband_onset_eV": null, "reflectance_percent": {"450 nm": 44, "550 nm": 53, "633 nm": 64, "650 nm": 65}, "permittivity_at_633_nm": {"ε1": -7.5, "ε2": 9.1}, "dip_in_reflectance": {"wavelength_nm": 480, "reflectance_percent": 43}, "interband_ε2": {"0.5 eV": 59, "0.75 eV": 34, "1 eV": 22, "1.25 eV": 16, "1.5 eV": 13, "2 eV": 8.6, "3 eV": 12, "5 eV": 3.1}, "plasmonic_quality_−ε1/ε2_at_633_nm": 0.82, "colour_CIELAB": {"L*": 78, "a*": 7, "b*": 10, "C*": 12}, "sunlight_absorbed_by_an_opaque_piece_percent": 33, "daylight_through_a_10_nm_film_percent": 43, "width_of_hyperbolic_range_eV": 0.0, "absorption_of_a_small_sphere_in_water_um2_per_um3": {"400 to 700 nm": 25, "700 to 1350 nm": 5.7}, "mean_interband_ε2_from_800_to_2500_nm": 26}, "ground_state": {"method": "r²SCAN", "program": "dft", "energy_above_hull_meV_per_atom": 11, "magnetic_order": "none"}, "notes_on_the_results": {"notes": ["The free electrons' plasma energy is 5.18 eV (6.0 along b, 5.0 at 6° from a and 4.5 nearly perpendicular to the ab plane). The plasmon is given for light polarised in the direction in which the crystal conducts best. With the transitions between bands, the lowest plasmon lies at 10.19 eV, where that polarisation's ε₁ rises through zero and ε₂, with the free electrons' part, is 0.38.", "Up to 8 eV, the mean ε₂ of the transitions between bands has a local peak of 12 at 3.0 eV. For light polarised in the direction in which the crystal conducts best, the ε₂ of the transitions between bands is already over 1 at 0.3 eV, the lowest energy that is looked at, so no onset is given. A clear window, in which it stays under 1 just above the plasmon, is looked for only where the plasmon lies under 5 eV.", "At 633 nm, by axis, ε is −11 + 8.6i along b, −7.8 + 7.0i at 7° from a and −4.2 + 12i nearly perpendicular to the ab plane. Depending on the polarisation, the reflectance runs from 54 to 71%, a contrast of 18 points by the unrounded values.", "Between 0.5 and 5 eV, a small sphere of it in water absorbs with its most prominent peak at 2.31 eV, where its cross-section for each volume is 33 μm² per μm³ and ε is −2.6 + 4.7i for the polarisation that absorbs most. By 5 eV that cross-section has risen further, to 174. The sphere's plasmon needs ε₁ near −3.5 and a small ε₂.", "From 2.52 eV to 3.14 eV, ε₁ is negative for one polarisation and positive for another. But to count as hyperbolic it has to be larger in size than ε₂ in both, and no such range is 0.05 eV wide. Within that stretch it comes nearest at 2.76 eV, where ε is −3.8 + 11i along b and 2.3 + 7.2i at 6° from a."]}, "run_times": {"this_property": ["r²SCAN single point with independent-particle optics (12 atoms, 288 k-points, 144-point k-mesh for the optics, 109 bands, k·p interpolation between the k-points): 22 s on 16 vCPUs (AMD EPYC)."]}}